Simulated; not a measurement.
{"formula": "Eu2Ge2Se5", "space_group": "P2_1/c", "property": "Bader charges", "method": {"name": "r²SCAN+rVV10, with Bader's analysis of the density", "program": "our DFT code", "known_error": "In our tests on over 100 crystals, our DFT code's and VASP's mean charges of an element differed by 0.01 e in the median, and by about 0.3 e at most, in perchlorates, where our DFT code's match a calculation with all the electrons."}, "notes": ["Sites are numbered by element in the order of the structure's list, and are given only where an element's atoms differ by 0.05 e or more.", "A Bader charge is not an oxidation state: in a salt it's usually smaller, and in an alloy it also counts how the atoms share the space.", "Our own script averages the atoms' charges, and gives any maximum of the density on a bond between two like atoms of a non-metal or metalloid to those atoms.", "The remaining notes are on the crystal's structure and ground state.", "r²SCAN can make the volume of a compound of divalent Eu 5% too small.", "r²SCAN puts europium's filled 4f states too high, so the real gap may be much wider than r²SCAN's.", "r²SCAN+rVV10 can choose the wrong magnetic order, or give one to a crystal that really has none."], "caution": "The crystal's structure or ground state is in some doubt; see the notes after the results.", "structure": {"cell": {"a": 8.35, "b": 12.211, "c": 11.892, "beta": 130.62}, "sites": [["Eu", "4e", 0.0153, 0.1625, 0.4746], ["Eu", "4e", 0.4688, 0.6951, 0.5199], ["Ge", "4e", 0.1555, 0.0491, 0.1676], ["Ge", "4e", 0.4861, 0.0202, 0.6865], ["Se", "4e", 0.0589, 0.2058, 0.2249], ["Se", "4e", 0.1024, 0.0945, 0.944], ["Se", "4e", 0.2524, 0.5614, 0.9538], ["Se", "4e", 0.3137, 0.5072, 0.2824], ["Se", "4e", 0.4799, 0.7154, 0.789]], "relaxed_in": "r²SCAN+rVV10", "starting_structure": "a measured one from the Crystallography Open Database"}, "values": {"mean_charges_e": {"Eu": 1.5, "Ge": 0.77, "Se": -0.91}, "charges_of_unlike_sites_e": {"Se1": -0.94, "Se2": -0.74, "Se3": -0.89, "Se4": -0.98, "Se5": -0.99}, "mean_basin_volumes_Å3": {"Eu": 21.1, "Ge": 16.1, "Se": 31.1}}, "ground_state": {"method": "r²SCAN+rVV10", "program": "our DFT code", "energy_above_hull_meV_per_atom": 0, "magnetic_order": "antiferromagnetic", "kind_of_order_is_decided_in_this_method": false}, "notes_on_the_results": {"notes": ["The remaining notes are on the crystal's structure and ground state.", "Learned potentials relaxed some other structures of this formula and put them higher, and DFT didn't calculate them, so one may still be lower.", "The magnetic order is undecided, since the lowest states are too close to rank with confidence."]}, "run_times": {"this_property": ["Our DFT code, r²SCAN+rVV10 single point with Bader charges (36 atoms, 96 k-points, spin-polarised): 13 min on 16 vCPUs (Intel Xeon)."]}}